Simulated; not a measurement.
{"formula": "Na3La2CeTe6", "space_group": "C2/m", "property": "electric field gradients and quadrupole couplings", "method": {"name": "r²SCAN+rVV10", "program": "dft", "known_error": "In our tests on 74 crystals, none a known magnet or with a U, 83 quadrupole couplings lay typically 10% from the measured ones, but small ones can be far off, and in four salts with nearly degenerate d orbitals Fe's Mössbauer splittings were mostly 1.6 to 3 times too large."}, "notes": ["The gradients are for atoms at rest. Vzz is the tensor's principal value of largest size. A coupling is the size of eQVzz/h, for the isotope's tabulated quadrupole moment Q (Stone, IAEA, INDC(NDS)-0833, 2021). A site's number counts its element's sites in the structure's order.", "Spin–orbit coupling is left out, which can move the gradients at and beside Ce and Te. In our tests it moved some heavy elements' by next to nothing, and Bi's in Bi₂Se₃ by over half.", "The gradients are those of the magnetic state, whose order, uneven filling of the orbitals or slight distortion can give a site a gradient or an asymmetry that the structure's symmetry forbids. Where it makes a site's atoms differ, the largest is given. An NQR line leaves out the hyperfine field of that order, which would split it.", "The remaining notes are on the crystal's structure and ground state.", "r²SCAN leaves the 4f electron of trivalent Ce at the Fermi level, which can make an insulator a metal. A partly filled 4f shell has several states in r²SCAN, and a calculation can end in one that is up to 0.1 eV per atom above the lowest.", "r²SCAN+rVV10 can choose the wrong magnetic order, or give one to a crystal that really has none."], "caution": "Some of these results are doubtful; see the notes after them.", "values": {"sites": {"Na1": {"Vzz_1e21_V_per_m2": 0.055, "asymmetry": 0.24, "Vzz_axis": "towards a neighbouring Te", "isotope": "23Na", "quadrupole_coupling_size_MHz": 0.138, "highest_NQR_line_MHz": 0.069}, "Na2": {"Vzz_1e21_V_per_m2": -0.027, "asymmetry": 0.35, "Vzz_axis": "towards a neighbouring Te", "isotope": "23Na", "quadrupole_coupling_size_MHz": 0.068, "highest_NQR_line_MHz": 0.035}, "La": {"Vzz_1e21_V_per_m2": 1.51, "asymmetry": 0.03, "isotope": "139La", "quadrupole_coupling_size_MHz": 7.52, "highest_NQR_line_MHz": 1.61}, "Ce": {"Vzz_1e21_V_per_m2": null}, "Te1": {"Vzz_1e21_V_per_m2": -0.49, "asymmetry": 0.83}, "Te2": {"Vzz_1e21_V_per_m2": 0.41, "asymmetry": 0.94}}}, "structure": {"cell": {"a": 7.974, "b": 13.811, "c": 7.856, "beta": 109.78}, "sites": [["Na", "2a", 0, 0, 0], ["Na", "4g", 0, 0.333, 0], ["La", "4h", 0, 0.1666, 0.5], ["Ce", "2d", 0, 0.5, 0.5], ["Te", "4i", 0.2506, 0, 0.745], ["Te", "8j", 0.2472, 0.3345, 0.7452]], "relaxed_in": "r²SCAN+rVV10", "starting_structure": "a calculated one from the Alexandria database"}, "ground_state": {"method": "r²SCAN+rVV10", "program": "dft", "energy_above_hull_meV_per_atom": 0, "magnetic_order": "antiferromagnetic", "kind_of_order_is_decided_in_this_method": false}, "notes_on_the_results": {"notes": ["In 10²¹ V/m², Vzz comes out as +0.92 (asymmetry 0.09) at Ce. That isn't given as a value, since the f shell may be partly filled, and this calculation can't be relied on for which of its orbitals are filled.", "Where the asymmetry is near 1, Vzz's sign and axis say little.", "The remaining notes are on the crystal's structure and ground state.", "The magnetic order is undecided, since the lowest states are too close to rank with confidence. The spins lie 7.9 Å or more apart and hardly couple, so they would be paramagnetic at all but the lowest temperatures.", "Beside the open 4f shell of trivalent Ce, the gap in r²SCAN+rVV10 usually opens at the 4f levels, and one of this size was typically a third of HSE06's in our tests."]}, "run_times": {"this_property": ["r²SCAN+rVV10 single point with electric field gradients (24 atoms, 48 k-points, spin-polarised): 2.6 min on 16 vCPUs (Intel Xeon)."]}}